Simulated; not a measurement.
{"formula": "BeSiP2", "space_group": "I-42d", "property": "point defect", "of": {"defect": "As on Si's site"}, "method": {"name": "r²SCAN supercell at one k-point, searched from several starting structures in PBEsol, corrected for its size, and set against HSE06's band edges", "program": "VASP 6.6.1, with our DFT code for the band edges and the permittivity, and pydefect 0.10.1 for the correction"}, "notes": ["Charges from +1 to −1 were calculated, in a supercell of 48 atoms whose images lie 9.6 Å apart. There, at one mean-value k-point, away from Γ, VASP relaxed ten defect structures with PBEsol, and then, with r²SCAN, the best at each charge that the defect held. A relaxation stops, often at its first step in the second functional, once it is predicted to gain under 4 meV more in the first or 8 meV in the second, and that gain is counted. One that runs out of steps may have up to 50 meV left. The size correction (after Kumagai and Oba) uses a static permittivity of 9.7 to 10.1 by axis.", "Only the nearest neighbours are listed, so longer bonds may be left out.", "The remaining notes are on the crystal's structure and ground state.", "The gap in r²SCAN is typically 20 to 30% too narrow, by our tests."], "caution": "Some of these results are doubtful; see the notes after them.", "structure": {"cell": {"a": 5.117, "c": 10.201}, "sites": [["Be", "4a", 0, 0, 0], ["Si", "4b", 0, 0, 0.5], ["P", "8d", 0.2367, 0.25, 0.125]], "relaxed_in": "r²SCAN", "starting_structure": "a calculated one from the Alexandria database"}, "values": {"host_band_gap_eV": 1.87, "stable_charges": [1, 0], "transition_levels": [{"charges": "+1/0", "above_valence_band_eV": 1.5, "below_conduction_band_eV": 0.37}], "formation_energy_with_fermi_level_at_valence_band_top_eV": {"+1": -0.05, "0": 1.45, "-1": 3.41}, "formation_energy_with_fermi_level_in_mid_gap_eV": 0.89, "growth_for_these_energies": {"favours_the_defect": "most", "chemical_potentials_from_elements_at_0_K_eV": {"As": 0.0, "Si": -0.61}, "in_equilibrium_with": ["elemental As", "solid BeP₂ from the Materials Project"]}, "unpaired_electrons": {"+1": 0, "0": 1}, "capture_of_a_carrier": {"charge_before": 0, "captures": "hole", "zero_phonon_line_eV": 1.5, "relaxation_energy_eV": 0.15, "mean_phonon_energy_meV": 45, "huang_rhys_factor": 3.3, "classical_barrier_to_nonradiative_capture_eV": 3.09, "emission_peak_if_radiative_eV": 1.35, "emission_width_at_300_K_eV": 0.23}}, "ground_state": {"method": "r²SCAN", "program": "our DFT code", "energy_above_hull_meV_per_atom": 0, "magnetic_order": "none"}, "notes_on_the_results": {"notes": ["Aligned by the mean electrostatic potential, HSE06's valence-band top lies 0.33 eV below r²SCAN's, and its conduction-band bottom 0.07 eV above r²SCAN's, whose gap is 1.47 eV with the supercell's settings. Unless it is said below, a deep level stays put while those edges move, so its depth changes by that edge's shift.", "No negative state was found to be stable in the gap (though the crossing (0/−1) lies only 0.08 eV inside the conduction band).", "At a charge of +1, it has 4 P at 2.32 Å, where Si had 4 P at 2.25 Å. At a charge of 0, with one unpaired electron and 77% of the atoms' spin on four P and one As, it has 4 P at 2.38 Å, where Si had 4 P at 2.25 Å.", "At a charge of 0 the defect can capture a hole from the valence-band top, which frees 1.50 eV. The atoms then move, by 0.9 amu^½ Å in mass-weighted distance, and give 0.15 eV to phonons, so the emission peaks at 1.35 eV. Of that relaxation, 0.02 eV is the correction for the cell's size, mostly for the ions' polarisation beyond it. The motion and its forces are only those within the cell. By the forces that set off that motion, the phonons' mean energy is 45 meV, and so the Huang–Rhys factor is 3.3. That makes the band 0.19 eV wide at half its height in the cold, and 0.23 eV at 300 K. The two states' parabolas cross 3.1 eV up, which is the classical barrier to capture without light. Any error in HSE06's gap passes into these energies. Stiff modes rule the phonons' mean energy, so the Huang–Rhys factor is a lower bound. In our tests in GaN, this method's emission peaks were 0.15 to 0.9 eV too low.", "These further numbers aren't settled. At a charge of 0 the search for a trapped electron found one that is bound by 0.54 eV, but only 22% of it lies on its leading atom. The distortion that traps the electron costs 0.18 eV, so that its light would peak at 1.15 eV.", "With the Fermi level less than 0.05 eV above the valence-band top its energy is below zero, so it would form until it had pushed the Fermi level back."], "on_the_method": {"known_error": "Twenty donors' levels were 0.15 eV from measured ones on average, but the seven deeper than 0.1 eV were 0.4 off and the worst 1.4; formation energies were 0.5 eV off for Schottky and Frenkel pairs, nearly all in halides, and a like calculation of neutral oxygen vacancies was 0.8 eV off."}}, "run_times": {"this_property": ["Our DFT code, r²SCAN single point (8 atoms, 75 k-points): 4 s on 4 vCPUs (Intel Xeon 6975P-C).", "Our DFT code, HSE06 single point with band energies (8 atoms, 147 k-points, bands at 2 k-points): 4.2 min on 16 vCPUs (Intel Xeon).", "Our DFT code, r²SCAN single point with band energies (8 atoms, 147 k-points, bands at 4 k-points): 6 s on 4 vCPUs (Intel Xeon).", "Our DFT code, r²SCAN DFPT Γ-point phonons, permittivity and Born charges with their ground state (8 atoms, 200 k-points, 600-point k-mesh for the density and further k-points of its own for the field's response): 17 s on 16 vCPUs (AMD EPYC).", "pydefect, finite-size charge corrections, 16 runs: 2 to 3 s each on 4 vCPUs (AMD EPYC), summing to 38 s.", "Its runs, timed or not, include those on the perfect crystal, and any on an element, but not those behind its hull of competing phases."]}}